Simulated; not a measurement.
{"step": "CH3NC(CH2)N* → CH2CN* + CH3N*", "face": "η₂-CuAl(001)", "about": "Part of a network of reactions for the thermal atomic layer deposition of CuAl on itself. The slab was cut from the crystal at rev-vdW-DF2's lattice (a = 12.064, b = 4.085, c = 6.914 Å), and is 11.3 Å thick, with its lowest 70% of atoms held and Al and Cu outermost. That cell is monoclinic, with β = 124.9°. In rev-vdW-DF2 it had the lowest surface energy of 43 endings of 6 low-index faces that aren't polar, each in its smallest cell, at chemical potentials midway between those of the film's equilibria with its two neighbouring solids. In rev-vdW-DF2's tests of this slab with Cl, CO and an adatom, a finer k-mesh than the energies' moved an energy of adsorption by up to 0.02 eV (1.6%), a wider cell (where the site was the same) by 0.01 eV (1.1%), and more held layers by 0.05 eV (3.6%), where the percentages are of those energies' mean size. The film is taken to be this form of the crystal, though it may grow in another, or be amorphous.", "method": "Plane-wave PAW DFT in our DFT code. rev-vdW-DF2 made the structures and vibrations, from starts that learned potentials proposed, and r²SCAN+rVV10, optB88-vdW and RPBE are single points on those structures. optB88-vdW is close kin to rev-vdW-DF2, so their agreement shows little, and RPBE has no dispersion, so it binds large fragments too weakly. A star marks what is adsorbed. Each fragment is alone in its cell on a clean face, where a film that grows is crowded and rough. Energies are electronic, with no zero-point energy unless they say so. The slab is Al60Cu55, with its lowest 80 atoms held, in a cell of 1.23 nm² by 27.5 Å, with a dipole correction. Its k-mesh is 2×2 shifted for structures and 3×3 shifted for energies, which are extrapolated from a Gaussian smearing of 0.2 eV. Each energy had a search for lower electronic states. rev-vdW-DF2's also tested for a magnet, and the other methods have spin only where it found one. Wavenumbers are with the slab held still, so by the reduced mass the stretch of a bond to one of its atoms is too low, by up to about half where that atom is much the lighter. Reactants and products are each at their lowest found, and apart, from runs that aren't among those timed here. Atoms count as bonded within 1.22 times the sum of their covalent radii plus 0.1 Å, and hollows of different stacking aren't told apart.", "search": "The learned potential PET-MAD began 18 scans and 40 guesses with the bonds half made, and refined the lowest, which it also tried at 24 other places. Another learned potential climbed from 32 copies of the lowest tops. DFT tried 2 of the lowest paths, and a lower one may exist. Moves between sites and conformers are taken to be faster than the step. One calculator jumped between all these structures, which is the likely cause of any warning on its trajectory's energy.", "known_errors": ["Against 15 barriers of small molecules on Ru, Rh, Ir and NiAl, derived from measurements (three are those of functionals that match molecular beams, one of them RPBE), the mean absolute error was 0.41 eV (46% of the mean size) in rev-vdW-DF2, 0.50 (55%) in r²SCAN+rVV10, 0.35 (39%) in optB88-vdW and 0.16 (18%) in RPBE. On average rev-vdW-DF2 put the 7 from the gas 0.56 eV (77%) too low, the 5 splittings on the surface 0.29 eV (31%) too low and the 3 recombinations 0.28 eV (22%) too high. In rev-vdW-DF2, 29 differences between them of over 0.2 eV (0.87 on average) were 58% off, and 86% had the right sign. So rev-vdW-DF2 missed our pass mark (0.2 eV and 25%, with differences under 50% off and 85% right in sign). RPBE met it. Trends between faces are barely tested. No measured case had a halogen, a precursor or a large ligand, or was on Mo or a silicide.", "A random 162 steps were searched again on PET-MAD alone, about three times as hard and from another seed. In rev-vdW-DF2 its top was over 0.1 eV lower (about 14% of a typical barrier) in 24, and that much higher in 11. Only 10 of the lower ones were converged saddles that lead to the products, and those were at most 0.5 eV lower.", "As a test of the program alone, VASP made r²SCAN+rVV10 single points on the same structures for 1099 steps of smaller fragments without spin. Its barriers differed from our DFT code's by a mean 0.004 eV (0.6% of their mean size), and by at most 0.03."], "outcome": "The top is a saddle that was converged on DFT's forces, with a negative curvature along its mode. DFT relaxations from its two sides gave the structures before and after it. Those could stop at 0.05 eV/Å, so either may be a shelf and no true minimum.", "top_above_the_reactants_eV": {"rev-vdW-DF2": 1.54, "r²SCAN+rVV10": 1.63, "optB88-vdW": 1.46, "RPBE": 1.38, "range": "0.25 eV, 17% of their mean size (0.17 eV without RPBE)"}, "reaction_energy_eV": {"rev-vdW-DF2": 0.61, "r²SCAN+rVV10": 0.77, "optB88-vdW": 0.47, "RPBE": 0.28, "range": "0.49 eV, 92% of their mean size (0.30 eV without RPBE)", "signs": "agree"}, "rates": {"about": "By transition-state theory, at kT/h over the highest in free energy of the top and the two sides, with no tunnelling, diffusion or count of equivalent paths. Where two fragments meet, a constant is per site, and is to be multiplied by both coverages. The adsorbate's atoms vibrate harmonically on a rigid slab, with imaginary modes and those under 50 cm⁻¹ raised to that, which understates the entropy of what is loosely bound.", "°C": [200, 300, 400], "forward": {"rev-vdW-DF2_zero_point_change_to_the_top_eV": -0.11, "rev-vdW-DF2_prefactor_over_the_top_at_300_°C_per_s": "4.4e+13", "log10_rate_constant_per_s": {"rev-vdW-DF2": [-1.7, 1.1, 3.0], "r²SCAN+rVV10": [-2.7, 0.3, 2.4], "optB88-vdW": [-0.9, 1.8, 3.6], "RPBE": [0.1, 2.5, 4.3], "range": [2.8, 2.2, 1.9], "range_without_RPBE": [1.8, 1.5, 1.2]}}, "backward": {"rev-vdW-DF2_zero_point_change_to_the_top_eV": 0.01, "rev-vdW-DF2_prefactor_over_the_top_at_300_°C_per_s": "1.2e+12", "log10_rate_constant_per_s": {"rev-vdW-DF2": [2.1, 3.8, 5.0], "r²SCAN+rVV10": [2.8, 4.4, 5.6], "optB88-vdW": [1.4, 3.2, 4.5], "RPBE": [0.3, 2.4, 3.8], "range": [2.5, 2.0, 1.8], "range_without_RPBE": [1.4, 1.2, 1.1]}}}, "in_rev-vdW-DF2": {"apart": {"CH3NC(CH2)N*": "C to 1 Al; N to 1 Al and 1 Cu; N to 1 Al", "CH2CN*": "C to 1 Al; N to 1 Al", "CH3N*": "N to 2 Al"}, "along_the_path": {"before": {"eV_against_the_top_on_the_structures_mesh": -0.58, "parting_C4–N6_Å": 1.49, "bonded": "C to 1 Al; N to 1 Al; N to 1 Al and 1 Cu"}, "top": {"eV_against_the_top_on_the_structures_mesh": 0.0, "parting_C4–N6_Å": 2.38, "bonded": "C to 1 Al; N to 1 Al; N to 1 Al and 1 Cu"}, "after": {"eV_against_the_top_on_the_structures_mesh": -0.04, "parting_C4–N6_Å": 2.94, "bonded": "C to 1 Al; N to 1 Al; N to 1 Al and 1 Cu"}}, "at_the_top": {"bonds_to_the_slab_Å": {"C1–Al(s)": [2.12], "N5–Al(s)": [1.9], "N6–Al(s)": [1.82], "N6–Cu(s)": [2.02]}, "own_bonds_Å": {"C1–C4": 1.4, "C4–N5": 1.2, "N6–C7": 1.46}, "bader_charge_e": -2.1, "bader_charges_e": {"C1": -0.4, "C4": 0.83, "N5": -1.52, "N6": -1.41, "C7": 0.34}, "work_function_eV": {"clean": 4.09, "with_it": 4.12}, "d_band_centre_of_the_bonded_atoms_when_clean_eV": -3.45, "largest_move_of_a_slab_atom_Å": 0.42, "wavenumbers_cm-1": "156i 105 142 160 194 212 236 286 348 369 425 506 581 646 893 1018 1038 1041 1067 1100 1373 1386 1422 1431 1985 2810 2883 2924 2960 3068", "structure_Å": "C1 0.00 0.00 2.20; H2 0.00 0.95 2.76; H3 0.78 -0.69 2.53; C4 -1.29 -0.54 2.11; N5 -2.47 -0.51 1.93; N6 -0.65 -2.75 1.46; C7 -0.81 -3.43 2.74; H8 -0.68 -4.53 2.67; H9 -0.07 -3.07 3.48; H10 -1.81 -3.25 3.16; Al(s) 0.35 0.53 0.18; Al(s) -3.03 -1.01 0.18; Cu(s) -1.96 -3.30 0.02; Al(s) 0.60 -3.06 0.17"}}, "run_times": ["a search for a fragment's poses with the learned potential PET-MAD (125 atoms): 847 s on 16 vCPUs (Intel Xeon).", "a search for a step's saddles with the learned potential PET-MAD (125 atoms): 2,145 s on 16 vCPUs (AMD EPYC).", "rev-vdW-DF2 search for a saddle and its ends in our DFT code, with the learned potential PET-MAD choosing the steps (125 atoms): 547 s on 16 vCPUs (AMD EPYC).", "rev-vdW-DF2 relaxation of a slab in our DFT code (115 atoms): 109 s on 16 vCPUs (Intel Xeon).", "rev-vdW-DF2 single point on a slab in our DFT code, with a search for lower electronic states, 3 runs (115 to 125 atoms): 61 to 696 s each on 16 vCPUs (AMD EPYC, Intel Xeon).", "r²SCAN+rVV10 single point on a slab in our DFT code, with a search for lower electronic states, 2 runs (115 to 125 atoms): 171 to 485 s each on 16 vCPUs (AMD EPYC, Intel Xeon).", "optB88-vdW single point on a slab in our DFT code, with a search for lower electronic states, 2 runs (115 to 125 atoms): 99 to 266 s each on 16 vCPUs (AMD EPYC, Intel Xeon).", "RPBE single point on a slab in our DFT code, with a search for lower electronic states, 2 runs (115 to 125 atoms): 43 to 113 s each on 16 vCPUs (AMD EPYC, Intel Xeon).", "searches for saddles and their ends with a learned potential, and not DFT (125 atoms): 21 s on one shared H100.", "rev-vdW-DF2 force constants of an adsorbate by finite differences in our DFT code, 2 runs (125 atoms): 630 to 1,593 s each on 16 vCPUs (AMD EPYC, Intel Xeon)."]}